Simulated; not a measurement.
{"formula": "ScAuSi", "space_group": "Pnma", "property": "electric field gradients and quadrupole couplings", "method": {"name": "r²SCAN", "program": "dft", "known_error": "These runs use's own PAW data, which differ from the ground state's."}, "notes": ["The gradients are for atoms at rest. Vzz is the tensor's principal value of largest size. A coupling is the size of eQVzz/h, for the isotope's tabulated quadrupole moment Q (Stone, IAEA, INDC(NDS)-0833, 2021).", "Spin–orbit coupling is left out, which can move the gradients at and beside Au. In our tests it moved some heavy elements' by next to nothing, and Bi's in Bi₂Se₃ by over half."], "caution": "Some of these results are doubtful; see the notes after them.", "values": {"sites": {"Sc": {"Vzz_1e21_V_per_m2": -1.07, "asymmetry": 0.64, "isotope": "45Sc", "quadrupole_coupling_size_MHz": 5.7, "highest_NQR_line_MHz": 1.17}, "Au": {"Vzz_1e21_V_per_m2": -13.3, "asymmetry": 0.54, "Vzz_axis": "at 31° to its shortest bond (to Si)", "isotope": "197Au", "quadrupole_coupling_size_MHz": 176, "highest_NQR_line_MHz": 92.2}, "Si": {"Vzz_1e21_V_per_m2": 3.1, "asymmetry": 0.53}}}, "structure": {"cell": {"a": 6.749, "b": 4.044, "c": 7.639}, "sites": [["Sc", "4c", 0.0222, 0.25, 0.1811], ["Au", "4c", 0.1566, 0.25, 0.5644], ["Si", "4c", 0.2549, 0.25, 0.8798]], "relaxed_in": "r²SCAN", "starting_structure": "a calculated one from the Open Quantum Materials Database"}, "ground_state": {"method": "r²SCAN", "program": "dft", "energy_above_hull_meV_per_atom": 17, "magnetic_order": "none"}, "notes_on_the_results": {"notes": ["By Löwdin's projections in the DFT code, Au's d orbitals hold 9.55 electrons, and dxy + dx²−y² − (dxz + dyz)/2 − dz² is +0.05, with z along the axis of Vzz. These counts move charge from anions to cations, so they compare only between sites with like neighbours, and to about 0.03 electron. A positive imbalance makes Vzz more positive, but uneven p orbitals, which aren't counted, often outweigh it.", "The gradient at Au is less sure than the known error says. Those of linear gold(I) were 11 to 38% too small, and those of square-planar gold(III) up to 1.9 mm/s off, most of all where the measured one is near zero.", "At Sc and Si, a coarser mesh of k-points may change the gradient by up to a quarter, or by 0.04 × 10²¹ V/m² where it is small.", "The remaining notes are on the crystal's structure and ground state.", "The crystal lies 17 meV per atom above another structure of this formula, a measured one (COD 1510292) in space group P-6m2."]}, "run_times": {"this_property": ["r²SCAN single point with electric field gradients (12 atoms, 896 k-points): 31 s on 4 vCPUs (AMD EPYC).", "r²SCAN single point with electric field gradients on a coarser k-mesh as a check (12 atoms, 450 k-points): 34 s on 4 vCPUs (Intel Xeon).", "r²SCAN single point (12 atoms, 450 k-points): 13 s on 16 vCPUs (Intel Xeon).", "Together these used 7.8 vCPU-minutes."]}}